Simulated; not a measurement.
{"formula": "BaSrZn2O2Se2", "space_group": "P3m1", "property": "quasiparticle band gap", "method": {"name": "G₀W₀ from r²SCAN, without phonons or spin–orbit coupling, but for the values that name the coupling", "program": "dft", "known_error": "In our tests on 25 oxides such as SnO₂, CaO and LaAlO₃, G₀W₀ from r²SCAN missed 12 measured band gaps by 0.4 eV on average, either way, and lay 0.3 above 13 edges of absorption."}, "notes": ["For the gap with spin–orbit coupling, each band edge is moved as the coupling moves it in r²SCAN.", "Excitons absorb light below this gap: by some tens of meV in a covalent semiconductor, by up to several tenths of an eV in an oxide, and by 1 to 4 eV where molecular ions or separate groups, such as NO₂⁻ or VO₄³⁻, hold them.", "The DFT code gives the quasiparticle levels, and our own scripts extrapolate them in plane waves and k-points and interpolate them onto a denser mesh of k-points."], "structure": {"cell": {"a": 4.091, "c": 12.048}, "sites": [["Ba", "1a", 0, 0, 0], ["Sr", "1b", "1/3", "2/3", 0.4996], ["Zn", "1c", "2/3", "1/3", 0.2891], ["Zn", "1c", "2/3", "1/3", 0.7716], ["O", "1c", "2/3", "1/3", 0.4456], ["O", "1c", "2/3", "1/3", 0.9285], ["Se", "1a", 0, 0, 0.6974], ["Se", "1b", "1/3", "2/3", 0.2145]], "relaxed_in": "r²SCAN", "starting_structure": "a calculated one from the Open Quantum Materials Database"}, "values": {"band_gap_eV": 3.63, "gap_type": "direct", "valence_top_at": "Γ", "conduction_bottom_at": "Γ", "least_direct_gap_eV": 3.63, "numerical_error_eV": 0.06, "quasiparticle_weight_at_valence_top": 0.78, "quasiparticle_weight_at_conduction_bottom": 0.82, "gap_between_the_same_states_in_r²SCAN_eV": 2.59, "gap_between_the_same_states_with_bare_exchange_eV": 9.4, "band_gap_with_spin_orbit_eV": 3.53, "least_direct_gap_with_spin_orbit_eV": 3.53}, "ground_state": {"method": "r²SCAN", "program": "dft", "energy_above_hull_meV_per_atom": 24, "band_gap_eV": 2.59, "magnetic_order": "none"}, "notes_on_the_results": {"notes": ["On 50 k-points, with the screening and the empty bands cut off at 100 eV, G₀W₀'s gap is an unconverged 3.56 eV. Extrapolating the mesh, from 32 and 50 points, changes that by +0.01 eV. Extrapolating the basis, by runs with harder PAW files and cutoffs of up to 260 eV on a coarser mesh, and by a remainder that is fitted to higher cutoffs in small cells, changes it by +0.06 eV. The numerical error is about ±0.06 eV, mostly from the basis."]}, "run_times": {"this_property": ["G₀W₀@r²SCAN quasiparticle energies with their ground state, 6 runs (8 atoms): from 14 s (4 k-points, 440 bands, 100 eV screening cutoff) to 90 s (50 k-points, 440 bands, 100 eV screening cutoff) on 4 vCPUs (Intel Xeon), summing to 5.2 min.", "r²SCAN single point with band energies (8 atoms, 72 k-points, bands at 4 k-points): 9 s on 4 vCPUs (Intel Xeon).", "r²SCAN+SOC single point with band energies (8 atoms, 72 k-points, with a search for the band edges over many further k-points): 15 s on 16 vCPUs (Intel Xeon).", "Together these used 25 vCPU-minutes."]}}